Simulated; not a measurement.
{"formula": "PbHfSi2O7", "space_group": "C2", "property": "effective masses", "method": {"name": "r²SCAN without spin–orbit coupling or phonons, as the bare bands' conductivity masses, averaged over each edge's carriers at 300 K", "program": "The DFT code and BoltzTraP2 26.3.1", "known_error": "Without spin–orbit coupling, masses in compounds of Tl, Pb, Bi, Po or At can be far off, and in our tests on two lead chalcogenides were about four times the measured ones or more."}, "notes": ["A carrier's mass is the harmonic mean over directions.", "The distance to the next band is the least at one k-point, among the states within 0.1 eV of the edge.", "Spin–orbit coupling on its heavy atoms can change the masses markedly.", "Coordinates of k are in the reciprocal axes of the conventional cell.", "The remaining notes are on the crystal's structure and ground state.", "The gap in r²SCAN is typically 20 to 30% too narrow, by our tests.", "With spin–orbit coupling a gap in r²SCAN is usually too narrow, so it needn't be nearer the real one than the gap without."], "structure": {"cell": {"a": 7.06, "b": 8.738, "c": 4.685, "beta": 100.12}, "sites": [["Pb", "2a", 0, 0, 0], ["Hf", "2a", 0, 0.6021, 0], ["Si", "4c", 0.2084, 0.2796, 0.4261], ["O", "2b", 0, 0.218, 0.5], ["O", "4c", 0.1389, 0.7838, 0.2732], ["O", "4c", 0.1717, 0.4399, 0.2458], ["O", "4c", 0.2152, 0.6482, 0.7727]], "relaxed_in": "r²SCAN", "starting_structure": "a calculated one from the Open Quantum Materials Database"}, "values": {"electron_mass_mₑ": 1.1, "electron_masses_by_direction_mₑ": {"at 24° from c": 0.65, "along b": 1.3, "at 3° from [101]": 3.0}, "electron_density_of_states_mass_mₑ": 1.3, "effective_density_of_conduction_states_at_300_K_per_cm3": 3.8e+19, "conduction_bottom_at": "zone-boundary point k = (0, 0, 0.5)", "distance_to_the_next_conduction_band_eV": 1.18, "hole_mass_mₑ": 2.3, "hole_masses_by_direction_mₑ": {"at 22° from [101]": 1.3, "along b": 2.0, "along [10−1]": 15}, "hole_density_of_states_mass_mₑ": 4.5, "effective_density_of_valence_states_at_300_K_per_cm3": 2.4e+20, "valence_top_at": "zone-boundary point k = (0, 0, 0.5)", "distance_to_the_next_valence_band_eV": 0.84}, "ground_state": {"method": "r²SCAN", "program": "dft", "energy_above_hull_meV_per_atom": 45, "magnetic_order": "none"}, "run_times": {"this_property": ["r²SCAN single point with band energies (11 atoms, 75 k-points, bands at 114 k-points): 30 s on 4 vCPUs (Intel Xeon).", "r²SCAN single point with band energies, 4 runs (11 atoms, 75 k-points): from 14 s to 20 s (both of those: bands at 320 k-points) on 16 vCPUs (Intel Xeon), summing to 69 s.", "BoltzTraP2, band interpolation and Boltzmann transport (11 atoms, 2 bands, 639 irreducible k-points): 9 s on 4 vCPUs (AMD EPYC).", "Together these used 21 vCPU-minutes."]}}